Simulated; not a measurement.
{"formula": "Sc6IrTe2", "space_group": "P-62m", "property": "phonon-limited electrical resistivity", "method": {"name": "An attempt at harmonic phonons and their coupling to the electrons by linear response in r²SCAN, without spin–orbit coupling", "program": "dft", "known_error": "In our tests, several metals that have been made had an imaginary phonon in PBEsol, and of the 48 that didn't, three had one in r²SCAN."}, "notes": ["The run wasn't on the structure given, but on the one to which it relaxes again in r²SCAN without moments."], "caution": "The crystal's structure or ground state is in some doubt; see the notes after the results.", "structure": {"cell": {"a": 7.748, "c": 3.832}, "sites": [["Sc", "3f", 0.3873, 0, 0], ["Sc", "3g", 0.7597, 0, 0.5], ["Ir", "1a", 0, 0, 0], ["Te", "2d", "1/3", "2/3", 0.5]], "relaxed_in": "r²SCAN", "starting_structure": "a calculated one from the Materials Cloud three-dimensional crystals database, as copied in the data set Massive Atomic Diversity"}, "values": {"resistivity_300K_microohm_cm": null}, "ground_state": {"method": "r²SCAN", "program": "dft", "energy_above_hull_meV_per_atom": 8, "magnetic_order": "ferromagnetic", "kind_of_order_is_decided_in_this_method": false}, "notes_on_the_results": {"notes": ["No value is given. The ground state has moments, which a run in PBEsol didn't keep, and this calculation is of the crystal without them.", "In r²SCAN it has an imaginary harmonic phonon, of 6.5i meV at q = (0.5, 0, 0) in the reciprocal axes of the cell that is given. The crystal may distort, or be held by its atoms' own motion, or the functional may be wrong. In that phonon, Sc has 51% of the atoms' mean square displacement and Ir 44%. That displacement is 100% in the plane of a and b. Of the mean square motion between Sc and its nearest neighbours (Ir, Sc and Te), 30% is along the bonds and the rest across them.", "The remaining notes are on the crystal's structure and ground state.", "The magnetic order is undecided, since the lowest states are too close to rank with confidence. DFT often gives a metal weak moments that the real one lacks, so this one's may not be real."]}, "run_times": {"this_property": ["r²SCAN single point, 2 runs (9 atoms): 12 s (54 k-points) and 24 s (637 k-points) on 4 vCPUs (AMD EPYC).", "r²SCAN relaxation (9 atoms, 250 k-points, 4 steps): 23 s on 4 vCPUs (AMD EPYC).", "r²SCAN DFPT electron–phonon coupling with its ground state, Boltzmann resistivity and Eliashberg equations, stopped early after an imaginary phonon (9 atoms, 324 k-points, 12-point q-mesh): 3.6 min on 60 vCPUs (Intel Xeon).", "Together these used 3.7 vCPU-hours."]}}